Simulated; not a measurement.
{"formula": "Sr4Al6O12(SO4)", "space_group": "I-43m", "property": "electronic permittivity and Born charges", "method": {"name": "HSE06 perturbation theory, with the ions held, on the structure from r²SCAN", "program": "dft", "known_error": "In our tests of HSE06 on 19 crystals without moments, the electronic permittivity was typically 2% from the measured one, and at worst 35% too low."}, "notes": ["The indices and the reflectance, at normal incidence, hold well below the gap and above the vibrations, and the polarisability is by Clausius and Mossotti's relation.", "Tensors have x along a and y in the plane of a and b, and a Born tensor is that of the atom at its site's listed position, with a row for each direction of the field. An element's sites are numbered in the structure's order.", "The remaining notes are on the crystal's structure and ground state.", "A real form can lie above another if it is made at high pressure or temperature. DFT can also misrank two forms, as r²SCAN puts rutile above anatase, and hcp Co above bcc.", "The gap in r²SCAN is typically 20 to 30% too narrow, by our tests."], "caution": "Some of these results are doubtful; see the notes after them.", "structure": {"cell": {"a": 9.331}, "sites": [["Sr", "8c", 0.1966, 0.1966, 0.1966], ["Al", "12d", 0.25, 0.5, 0], ["S", "2a", 0, 0, 0], ["O", "8c", 0.4081, 0.4081, 0.4081], ["O", "24g", 0.153, 0.153, 0.454]], "relaxed_in": "r²SCAN", "starting_structure": "a calculated one from the Open Quantum Materials Database"}, "values": {"electronic_permittivity": 2.46, "refractive_index": 1.57, "principal_refractive_indices": [1.568, 1.568, 1.568], "birefringence": 0.0, "reflectance_below_the_gap": 0.049, "electronic_polarisability_Å3_per_formula_unit": 31.7, "electronic_permittivity_tensor": [[2.46, 0, 0], [0, 2.46, 0], [0, 0, 2.46]], "born_charges_e": [{"site": "Sr", "mean": 2.4, "tensor": [[2.4, -0.11, -0.11], [-0.11, 2.4, -0.11], [-0.11, -0.11, 2.4]]}, {"site": "Al", "mean": 2.48, "tensor": [[2.33, 0, 0], [0, 2.55, 0.03], [0, -0.03, 2.55]]}, {"site": "S", "mean": 3.0}, {"site": "O1", "mean": -1.37, "tensor": [[-1.37, -0.31, -0.31], [-0.31, -1.37, -0.31], [-0.31, -0.31, -1.37]]}, {"site": "O2", "mean": -1.83, "tensor": [[-1.84, 0.51, 0.07], [0.51, -1.84, 0.07], [0.02, 0.02, -1.81]]}]}, "ground_state": {"method": "r²SCAN", "program": "dft", "energy_above_hull_meV_per_atom": 23, "magnetic_order": "none"}, "notes_on_the_results": {"notes": ["The structure's stability wasn't tested in HSE06. In r²SCAN a vibration at Γ is imaginary, at 94i cm⁻¹.", "The remaining notes are on the crystal's structure and ground state.", "The crystal lies 23 meV per atom above another structure of this formula, in space group Aem2."]}, "run_times": {"this_property": ["HSE06 single point (27 atoms, 2×2×2 k-mesh): 11 s on 16 vCPUs (Intel Xeon).", "HSE06 DFPT permittivity and Born charges with their ground state (27 atoms, 2×2×2 k-mesh, further k-points of its own for the field's response): 53 s on 16 vCPUs (Intel Xeon).", "Together these used 17 vCPU-minutes."]}}